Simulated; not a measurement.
{"title": "Diffusion of Ga through Nb₄N₃, by Nb vacancies", "series": ["Ga in conducting nitrides, on a metal's site", "Guests in Nb₄N₃, on the Nb site"], "method": "Plane-wave PAW DFT in our DFT code, in a neutral periodic cell of the ideal crystal, of fixed size, at 0 K, with no zero-point energy or spin–orbit coupling. The learned potential PET-OMat-S 1.0 proposed starting structures, and gives none of the values. r²SCAN relaxed them with quicker settings: a 2×2×2 k-mesh, a smearing of 0.2 eV, coarser grids, larger cores for a host's late metals, and plane waves that fade out around 390 eV. r²SCAN's energies are single points at those structures, on a 6×6×6 mesh (interpolated from a coarser one) with that cutoff at 510 eV and a search for lower electronic and magnetic states, and are extrapolated from a smearing of 0.1 eV to none. PBEsol, RPBE and optB86b-vdW gave single points on the coarse mesh, with spin only where r²SCAN has moments and with those structures stretched to each one's own lattice, and take r²SCAN's correction for the mesh.", "search": "The potential found 23 forms and tried 99 paths between them. r²SCAN then made 18 relaxations, screened the saddles that could matter by single points, and made 9 climbing-image elastic bands, from bent starts. No saddle's vibrations were calculated. The search allows one vacancy, within 5.5 Å of the guest, and at most one host atom on a wrong site, so it leaves out clusters of vacancies. This is diffusion through the perfect lattice, while in a real film grain boundaries are often much faster.", "definitions": "The migration barrier is the highest saddle of the lowest path found on which the guest can travel without end, over the defect's lowest form. The pair has to travel as a whole, so the vacancy must also get round the guest, or leave it and come back. A binding energy is positive where the two attract. The activation energies are the highest saddle over the lone guest on its site, with and without the cost of making the vacancy, and hold at low temperature while few guests are paired. But where a vacancy costs less than the binding energy, most guests on these sites are paired in equilibrium, so the one with equilibrium vacancies counts from the pair, and equals the migration barrier. Clusters aren't allowed for. A guest that prefers another sort of site has to pay that difference too. A removed host atom goes to a reservoir at either of two limits. Each is where the host meets that pure element (body-centred cubic Nb; N₂ gas) or, if that comes first, where the other element's vacancies cost nothing. Each method has its own limits, which are named as in r²SCAN. These are outer bounds, which ignore antisites, the host's other compounds and any that the guest would form. A relaxation volume is by how much the defect would swell the crystal at a fixed shape (which the bulk modulus also assumes), and directions are on the conventional cell's three axes.", "known_errors": "Against measurements, the main method's activation energies with equilibrium vacancies, taken at a pure element's chemical potential or midway between the two and not at these records' narrower limits, were 51% off on average (2.25 eV, and at worst 101% too high, for Mo in MoSi₂) for 10 cases in TiC, ZrC, NbC, NiAl, MoSi₂, TiSi₂, CoSi₂ and TiN, and 9 were too high. That misses our mark for the values. The other functionals erred alike. The cell's size and the search's limits explain a part. The rest, which wasn't tested, is probably that real samples are off stoichiometry, and diffuse by clusters of defects or along boundaries. So diffusion in a real film may be many decades faster. The barrier wasn't checked apart from the other terms. In tests, a final mesh 1.6 times as dense moved 9 barriers by 0.01 eV on average (0.4% of their size, and 0.03 eV at most), and 21 vacancies' formation energies by 0.03 eV on average (1.4% of their size, and 0.13 eV at most). Cells of twice the size moved 14 barriers by 0.09 eV on average (3.0% of their size, and 0.39 eV at most), and 12 vacancies' formation energies by 0.07 eV on average (2.3% of their size, and 0.29 eV at most). VASP in our DFT code's place moved 7 barriers by 0.01 eV on average (0.3% of their size, and 0.02 eV at most), and 4 vacancies' formation energies by 0.01 eV on average (0.3% of their size, and 0.02 eV at most). The search can miss a lower path or form. Of 53 routes that a test searched again, twice as hard and with other potentials, 4 ended with a saddle or a resting form over 0.1 eV lower, and 2 with one that much higher, by up to 23% of the barrier. Binding energies are less sure in proportion. The denser mesh moved 7 of them by 0.03 eV on average (9% of their size, and 0.06 eV at most), and the larger cells moved 10 by 0.04 eV (10%, and 0.14 eV at most).", "host": {"name": "Nb₄N₃", "structure": "Nb₄N₃ type, which is rock salt with ordered vacancies on a quarter of the nitrogen sites", "space_group": "I4/mmm (139)", "r²SCAN lattice constants, Å": [4.396, 4.396, 8.615], "r²SCAN bulk modulus, GPa": 299, "supercell": "112 sites, at least 12.31 Å from their images", "formation energy, eV per atom": {"r²SCAN": -1.13, "PBEsol": -1.17, "RPBE": -0.84, "optB86b-vdW": -1.16}, "r²SCAN mean Bader charges, e": {"Nb": 1.36, "N": -1.82}, "r²SCAN chemical potentials, in eV from the pure elements'": {"Nb-rich (where N vacancies cost nothing)": {"Nb": -0.1, "N": -2.51}, "N-rich (where Nb vacancies cost nothing)": {"Nb": -1.73, "N": -0.34}}}, "values": {"migration barrier, eV": {"r²SCAN": 3.6, "PBEsol": 3.62, "RPBE": 3.37, "optB86b-vdW": 3.56}, "vacancy's formation energy, eV": {"against pure Nb": {"r²SCAN": 1.73, "PBEsol": 2.21, "RPBE": 1.45, "optB86b-vdW": 2.07}, "Nb-rich (where N vacancies cost nothing)": {"r²SCAN": 1.63, "PBEsol": 2.2, "RPBE": 1.37, "optB86b-vdW": 2.05}, "N-rich (where Nb vacancies cost nothing)": {"r²SCAN": 0.0, "PBEsol": 0.16, "RPBE": 0.0, "optB86b-vdW": 0.04}}, "activation energy with equilibrium vacancies, eV": {"Nb-rich (where N vacancies cost nothing)": {"r²SCAN": 4.93, "PBEsol": 5.41, "RPBE": 4.38, "optB86b-vdW": 5.22}, "N-rich (where Nb vacancies cost nothing)": {"r²SCAN": 3.6, "PBEsol": 3.62, "RPBE": 3.37, "optB86b-vdW": 3.56}}, "binding energy of the lowest pair, eV": {"r²SCAN": 0.3, "PBEsol": 0.41, "RPBE": 0.37, "optB86b-vdW": 0.39}, "activation energy at a fixed concentration of vacancies, eV": {"r²SCAN": 3.3, "PBEsol": 3.21, "RPBE": 3.01, "optB86b-vdW": 3.17}, "the path's highest hop that moves the guest": {"in which": "the guest moves 2.67 Å", "its top over the lowest pair, eV": {"r²SCAN": 1.36, "PBEsol": 1.58, "RPBE": 1.44, "optB86b-vdW": 1.59}}, "directions": "That barrier is for travel within the (0 0 1) plane or any equivalent. A vacancy that goes further than 5.5 Å from the guest wasn't tried, and might open more directions at that barrier.", "migration barrier in all three dimensions (an upper bound), eV": {"r²SCAN": 3.78, "PBEsol": 4.06, "RPBE": 3.69, "optB86b-vdW": 3.96}, "agreement": "r²SCAN, PBEsol, RPBE and optB86b-vdW put the migration barrier from 3.37 to 3.62 eV, a spread of 7% of r²SCAN's value."}, "rates": {"about": "Each is log₁₀ of a rate in s⁻¹, as ν exp(−E/kT) with that functional's energy. ν is 4.3 THz, the frequency in a sine-shaped well of the limiting hop's r²SCAN height, length and mass. That leaves out the entropy and the number of equivalent hops, which can add two or more decades, and an error of 0.1 eV is 0.75 decades at 400 °C.", "one pair's passages over the highest saddle": {"100 °C": {"r²SCAN": -36.0, "PBEsol": -36.2, "RPBE": -33.0, "optB86b-vdW": -35.5}, "400 °C": {"r²SCAN": -14.4, "PBEsol": -14.4, "RPBE": -12.6, "optB86b-vdW": -14.0}, "800 °C": {"r²SCAN": -4.3, "PBEsol": -4.3, "RPBE": -3.2, "optB86b-vdW": -4.1}}}, "the lowest form, in r²SCAN": {"form": "The guest is on a site of Nb, 0.61 Å from its centre. Empty site: Nb (3.5 Å from the guest).", "guest's nearest atoms' distances, Å": {"N": [2.23, 2.24, 2.24, 2.24, 2.88], "Nb": [2.75, 2.75, 2.75, 2.75]}, "guest's Bader charge, e": 0.72, "guest's Bader volume, Å³": 12.6, "guest's moment, μB": 0.0, "relaxation volume, Å³": -4.1, "atoms around the guest (x y z from it, Å)": "N 2.13 0.00 0.68; N 0.00 2.13 0.68; N 0.00 -2.13 0.68; N -2.13 0.00 0.68; Nb 2.30 0.00 -1.51; Nb 0.00 2.30 -1.51; Nb 0.00 -2.31 -1.51; Nb -2.31 0.00 -1.51; N 0.00 0.00 2.88; Nb 2.19 2.19 0.78; Nb 2.19 -2.19 0.78; Nb -2.19 -2.19 0.78; Nb -2.20 2.19 0.78; N 2.20 -2.20 -1.47; N 2.20 2.20 -1.47; N -2.20 -2.20 -1.47; N -2.20 2.20 -1.47"}, "the highest saddle, in r²SCAN": {"on a hop in which": "an atom of Nb moves 3.0 Å", "that atom's nearest atoms' distances, Å": {"N": [1.97, 2.09, 2.34], "Nb": [2.56]}, "guest's nearest atoms' distances, Å": {"N": [2.19, 2.19, 2.55, 2.66, 2.83], "Nb": [2.62, 2.63, 2.68, 2.71, 2.74]}, "guest's Bader charge, e": 0.41, "guest's Bader volume, Å³": 12.4, "guest's moment, μB": 0.0, "relaxation volume, Å³": 0.7, "atoms around the guest (x y z from it, Å)": "N 2.05 0.14 0.76; N -0.10 -2.06 0.76; N -2.40 0.04 0.86; Nb 2.19 0.13 -1.42; Nb -0.10 -2.19 -1.46; N 0.17 2.54 0.75; Nb -2.30 0.16 -1.36; Nb -0.11 2.31 -1.41; Nb -1.40 1.72 1.61; N -0.19 0.13 2.82; Nb 2.12 -2.08 0.82; Nb -2.30 -2.13 0.79; Nb 2.21 2.34 0.73; N 2.13 -2.10 -1.42; N -2.30 -2.08 -1.43; Nb -0.09 0.11 -3.46; N 2.13 2.33 -1.46; Nb 2.00 0.09 2.86"}, "path": {"about": "Energies here are r²SCAN's with the quicker settings, over form A, which is the lowest with the final ones. These hops can be repeated without end, and each round advances the guest by 2.2 Å along [1 0 0] on average.", "forms": {"A": {"energy, eV": 0.0, "form": "The guest is on a site of Nb, 0.61 Å from its centre. Empty site: Nb (3.5 Å from the guest)."}, "B": {"energy, eV": 0.38, "form": "The guest is on a site of Nb, 0.45 Å from its centre. Empty site: Nb (2.9 Å from the guest)."}, "C": {"energy, eV": 1.32, "form": "The guest is on a site of Nb, 0.11 Å from its centre. Empty site: Nb (3.2 Å from the guest)."}}, "hops": [{"from": "B", "to": "C", "in which": "an atom of Nb moves 3.0 Å", "top, eV": 3.56}, {"from": "C", "to": "B", "in which": "an atom of Nb moves 3.0 Å", "top, eV": 3.56}, {"from": "B", "to": "B", "in which": "the guest moves 2.67 Å", "top, eV": 1.32}]}, "run_times": ["r²SCAN relaxation of the perfect supercell, in our DFT code (112 atoms): 61 s on 16 vCPUs (AMD EPYC).", "r²SCAN single points at the full cutoff, on the fine mesh with a search for lower electronic states, and on the coarse mesh, in our DFT code, 2 runs (111 to 112 atoms): 877 to 1,091 s each on 16 vCPUs (AMD EPYC).", "single points in PBEsol, RPBE, optB86b-vdW, in our DFT code, 2 runs (111 to 112 atoms): 123 to 143 s each on 8 vCPUs (AMD EPYC).", "relaxations of a reference crystal or molecule in each functional, in our DFT code, 8 runs (1 to 8 atoms): 7 to 106 s each on 8 vCPUs (AMD EPYC).", "a search for forms and paths with the learned potential PET-OMat-S 1.0, which only proposes structures (111 atoms): 600 s on 8 vCPUs (Intel Xeon).", "a stretch of the search for the lowest path, which is many r²SCAN relaxations and elastic bands, in our DFT code (111 atoms): 314 s on one H100.", "r²SCAN single points at the full cutoff, on the fine mesh with a search for lower electronic states, and on the coarse mesh, in our DFT code, 7 runs (111 to 112 atoms): 39 to 56 s each on one H100.", "single points in PBEsol, RPBE, optB86b-vdW, in our DFT code, 2 runs (111 to 112 atoms): 13 to 31 s each on one H100.", "a search for single sites' forms with the learned potential PET-OMat-S 1.0, which only proposes structures, 2 runs (111 to 112 atoms): 162 to 933 s each on 4 vCPUs (AMD EPYC).", "r²SCAN relaxations of one site, in our DFT code, 2 runs (111 to 112 atoms): 228 to 590 s each on 8 vCPUs (AMD EPYC, AMD EPYC 9755)."]}